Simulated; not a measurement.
{"formula": "Ba2CuF6", "space_group": "C2/m", "property": "effective masses", "method": {"name": "r²SCAN without spin–orbit coupling or phonons, as the bare bands' conductivity masses, averaged over each edge's carriers at 300 K", "program": "The DFT code and BoltzTraP2 26.3.1"}, "notes": ["A carrier's mass is the harmonic mean over directions.", "The distance to the next band is the least at one k-point, among the states within 0.1 eV of the edge.", "The moments are held in their order, which a real crystal may have lost at 300 K. Another order, even of nearly the same energy, can halve or double a heavy mass.", "Values are capped at 50 mₑ. A heavier mass is only rough, and the interpolation's noise can make it far too light.", "The remaining notes are on the crystal's structure and ground state.", "r²SCAN can choose the wrong magnetic order, or give one to a crystal that really has none."], "caution": "Some of these results are doubtful; see the notes after them.", "values": {"electron_mass_mₑ": 40, "electron_masses_by_direction_mₑ": {"along b": 15, "at 2° from the normal to the ab plane": "over 50", "at 2° from a": "over 50"}, "electron_density_of_states_mass_mₑ": 17, "effective_density_of_conduction_states_at_300_K_per_cm3": 1.8e+21, "distance_to_the_next_conduction_band_of_its_spin_eV": 4.15, "hole_mass_mₑ": 12, "hole_masses_by_direction_mₑ": {"along b": 3.9, "along c": "over 50", "along a": "over 50"}, "hole_density_of_states_mass_mₑ": 15, "effective_density_of_valence_states_at_300_K_per_cm3": 1.4e+21, "distance_to_the_next_valence_band_of_its_spin_eV": 0.68}, "structure": {"cell": {"a": 9.783, "b": 5.909, "c": 4.503, "beta": 90.51}, "sites": [["Ba", "4i", 0.3331, 0, 0.7328], ["Cu", "2a", 0, 0, 0], ["F", "4i", 0.161, 0, 0.2313], ["F", "8j", 0.0919, 0.2649, 0.7651]], "relaxed_in": "r²SCAN", "starting_structure": "a calculated one from the Alexandria database"}, "ground_state": {"method": "r²SCAN", "program": "dft", "energy_above_hull_meV_per_atom": 29, "magnetic_order": "antiferromagnetic", "kind_of_order_is_decided_in_this_method": false}, "notes_on_the_results": {"notes": ["Electrons: 14.8 mₑ along b, 190 at 2° from the normal to the ab plane and 380 at 2° from a, with a harmonic mean of 39.8. Their density-of-states mass, with all bands and valleys, is 17.2 mₑ. At the edge's own wavevector, the next band of its spin lies 4.76 eV higher. Among the states within 0.1 eV of the edge, that vertical distance falls to about 4.15 eV.", "Holes: 3.90 mₑ along b, 310 along c and 18000 along a, with a harmonic mean of 11.6. Their density-of-states mass, with all bands and valleys, is 14.7 mₑ. At the edge's own wavevector, the next band of its spin lies 0.68 eV lower. Among the states within 0.1 eV of the edge, that vertical distance is no smaller.", "The gap of these bands, 1.19 eV, is well under HSE06's, 4.41, but HSE06 can overstate the gaps of such compounds, so either may be the nearer.", "The magnetic cell is twice as large as the crystal's primitive cell. That folds the bands, so the next band can be the same one, brought from another wavevector.", "The remaining notes are on the crystal's structure and ground state.", "The crystal's relaxation began in space group P-3m1 with 9 atoms in the primitive cell, and didn't keep that symmetry.", "The crystal lies 29 meV per atom above another structure of this formula, a measured one (COD 7221242) in space group Cmce.", "The magnetic order is undecided, since the lowest states are too close to rank with confidence.", "Without a U, the gap in r²SCAN of a compound with moments on an open d shell can be several times too narrow."], "on_the_method": {"known_error": "We have no test on magnets or on bands as narrow as its electrons' and holes', whose masses depend strongly on the functional, and whose real carriers often hop as small polarons."}}, "run_times": {"this_property": ["r²SCAN single point with band energies, 4 runs (18 atoms, 150 k-points, spin-polarised): from 15 s (bands at 66 k-points) to 44 s (bands at 320 k-points) on 16 vCPUs (AMD EPYC), summing to 1.9 min.", "BoltzTraP2, band interpolation and Boltzmann transport (18 atoms, 4 bands, 277 irreducible k-points): 3 s on 4 vCPUs (Intel Xeon).", "Together these used 31 vCPU-minutes."]}}